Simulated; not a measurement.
{"material": "amorphous Zr₇₀Si₁₆Ta₁₄", "nominal_atomic_percent": {"Si": 16.0, "Ta": 14.0, "Zr": 70.0}, "how_its_cells_were_made": "The learned potential PET-MAD-S 1.6 cooled 6 melts of about 100 atoms (starting temperature 2600 to 3000 K) at 28 to 33 K/ps, with its pressure corrected to DFT's, to 45% of their starting temperature, and then to 300 K in a few ps. VASP, in r²SCAN at one k-point, without spin, then relaxed each glass's atoms and volume at 0 K. So fast a quench leaves more disorder than a real glass has, and the composition may really crystallise or unmix.", "cell": "Number 1 of 6. One cell's values scatter about the glass's.", "atoms_in_the_cell": {"Si": 16, "Ta": 14, "Zr": 70}, "structure": {"method": "A learned potential's quench, relaxed in r²SCAN by VASP.", "cubic_cell_side_angstrom": 12.801, "positions_angstrom": {"Si": [[6.11, 7.78, 12.41], [10.9, 3.04, 9.37], [4.06, 6.32, 9.09], [2.34, 0.07, 4.79], [0.5, 10.49, 6.58], [9.08, 3.55, 4.44], [2.36, 7.21, 5.24], [4.08, 2.48, 7.04], [1.32, 10.59, 0.74], [2.41, 4.12, 12.19], [12.59, 8.27, 9.53], [10.85, 12.63, 12.2], [8.92, 6.95, 7.41], [7.59, 1.55, 9.32], [2.03, 0.94, 10.24], [5.98, 10.2, 6.05]], "Ta": [[3.89, 1.87, 3.24], [12.54, 8.58, 1.38], [9.33, 3.37, 1.74], [7.79, 12.19, 5.45], [6.9, 12.12, 8.01], [2.9, 5.09, 3.68], [0.31, 0.85, 3.29], [6.92, 2.62, 0.77], [8.7, 7.7, 12.21], [4.96, 3.68, 4.83], [7.02, 6.44, 10.32], [7.23, 5.44, 0.35], [0.22, 8.5, 4.86], [11.35, 1.7, 1.31]], "Zr": [[1.53, 3.01, 1.8], [5.01, 7.43, 4.96], [7.22, 5.25, 6.03], [7.14, 5.12, 3.19], [2.9, 12.23, 2.16], [9.72, 5.07, 11.42], [0.75, 0.37, 12.73], [11.31, 8.33, 7.03], [7.32, 2.1, 6.53], [8.67, 0.33, 1.05], [10.06, 0.96, 4.09], [7.01, 1.85, 3.57], [4.5, 4.03, 1.43], [9.72, 0.68, 7.72], [6.38, 3.43, 10.99], [11.39, 5.67, 8.66], [6.51, 0.13, 11.49], [4.82, 0.95, 9.17], [11.31, 10.92, 8.43], [3.1, 10.16, 5.61], [5.56, 0.12, 1.55], [1.47, 5.87, 10.11], [9.4, 2.05, 11.44], [4.84, 6.82, 2.01], [12.02, 4.52, 0.71], [6.66, 10.43, 0.44], [0.21, 3.06, 11.16], [10.03, 6.37, 1.69], [10.22, 6.04, 5.08], [10.51, 8.85, 3.36], [12.1, 0.52, 9.8], [11.4, 11.56, 1.85], [6.06, 7.91, 7.82], [11.86, 3.5, 3.74], [4.94, 0.14, 5.63], [0.64, 3.01, 8.15], [0.35, 5.6, 6.25], [2.38, 0.24, 7.53], [10.74, 11.03, 5.43], [9.7, 8.24, 9.72], [2.06, 8.08, 7.82], [3.92, 9.23, 0.62], [11.77, 7.14, 11.88], [9.66, 10.05, 0.38], [5.72, 4.28, 8.33], [10.79, 3.3, 6.57], [12.6, 0.5, 6.24], [7.46, 8.08, 2.13], [1.46, 10.85, 9.32], [3.22, 3.48, 9.58], [6.9, 9.68, 10.33], [8.6, 9.98, 7.53], [5.3, 10.22, 3.36], [3.75, 1.73, 12.3], [12.1, 10.32, 11.5], [9.05, 11.72, 10.35], [8.58, 4.24, 8.64], [2.39, 8.56, 2.9], [4.18, 8.65, 10.44], [0.12, 6.22, 3.2], [1.99, 6.24, 0.9], [1.6, 8.57, 11.66], [4.4, 10.68, 8.39], [3.35, 5.2, 6.76], [0.67, 10.91, 3.72], [7.94, 8.27, 5.12], [8.28, 10.93, 3.02], [4.37, 5.85, 11.73], [3.42, 11.58, 11.71], [1.89, 2.77, 5.25]]}}, "density": {"method": "The volume that VASP's r²SCAN gave after the learned potential's quench.", "known_error": "Against 31 measured amorphous metals it was 3% high on average, and its root-mean-square error in a change was 9%.", "g_per_cm3": 7.42}, "resistivity": {"method": "Calculated by the Kubo–Greenwood formula, in r²SCAN without spin, by our plane-wave PAW DFT code, at 500 eV on a shifted 3×3×3 mesh. The formula's delta function is broadened to a half-width of 0.1 eV at 1/e of its height. The conductivity is averaged over the axes. The structure is VASP's relaxed one, with no thermal motion, so the temperature enters only by the Fermi function. Spin–orbit coupling, localisation beyond the cell, and a real sample's impurities, voids and surfaces are left out.", "known_error": "It narrowly missed our bar on 93 measured amorphous metals with under 40% of Mn, Fe and Co. It was about 10% low on average, and the root-mean-square error of the logarithm was 26% (32% among films), against 53% for one constant. By a split made afterwards, the 71 that are based on transition metals give 21% against 28%, with 83% of clearly different pairs in the right order, where our bar is 85%. All ten that measure over 300 µΩ cm came out at 0.4 to 0.7 of that. Only one of the 93 held nitrogen, and none was a boride or phosphide of an early transition metal.", "at_300_k_microohm_cm": 166.0, "at_other_broadenings_microohm_cm": {"0.05 eV": 173.0, "0.2 eV": 167.0, "0.4 eV": 160.0}, "notes_on_the_results": {"cautions": ["Among the checked alloys that were calculated at 100 to 200 µΩ cm, one constant did as well as this method (22%), so a small difference from another such alloy may not be real."]}}, "density_of_states": {"method": "Our sums over the same levels, in r²SCAN without spin, by our plane-wave PAW DFT code, each broadened by exp(−x²/s²) with s = 0.15 eV, and counting both spins.", "known_error": "It wasn't checked against measurements. A measured Sommerfeld coefficient is larger than the bare one, by the electrons' coupling to vibrations and spins.", "at_the_fermi_level_per_ev_and_atom": 0.95}, "run_times": ["r²SCAN ground state and Kubo–Greenwood sums in our DFT code (100 atoms): 383 s on 16 vCPUs (AMD EPYC)."]}